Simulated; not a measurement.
{"formula": "Ag6Au5Ga", "space_group": "Immm", "property": "relaxed structure and formation energy", "method": {"name": "r²SCAN", "program": "dft", "known_error": "On alloys and other crystals with few anions or none in our tests, it missed measured formation enthalpies by 0.05 eV per atom and volumes by 1.5% on average. Its competing phases and elements may have used any of our builds. Put on one zero, their energies agreed within 0.13 meV per atom in nine of ten, but about one magnetic run in fifty ended in another state."}, "notes": ["A learned potential took the relaxation's first steps, and DFT finished it. No distortion of lower symmetry was looked for, except any that an order of spins or orbitals brings, so the crystal may be unstable against one.", "The values with spin–orbit coupling rest on a further run, with no atom moved. All the others leave it out.", "The hull is built from a list of measured and predicted phases of these elements, in the same method. Most of those were relaxed by a learned potential and then loosely by DFT, which in a few left the potential's cell as it was.", "In our tests the cohesive energies of 22 transition metals missed by 0.4 eV per atom on average, and a compound carries its elements' errors in proportion.", "The states at the Fermi level are averaged over about 0.1 eV.", "A label such as Ag1 counts that element's sites, in the structure's order.", "The formation energy is relative to fcc Ag, fcc Au and α-Ga.", "Our list of phases has no other structure of this formula, so none was compared."], "structure": {"cell": {"a": 4.012, "b": 8.493, "c": 12.157}, "sites": [["Ag", "4g", 0, 0.2453, 0], ["Ag", "8l", 0, 0.2514, 0.333], ["Au", "2b", 0, 0.5, 0.5], ["Au", "4i", 0, 0, 0.1703], ["Au", "4j", 0.5, 0, 0.3433], ["Ga", "2c", 0.5, 0.5, 0]], "relaxed_in": "r²SCAN", "before_relaxation": {"source": "a calculated one from the Alexandria database", "space_group": "Immm", "cell": {"a": 4.046, "b": 8.573, "c": 12.324}, "sites": [["Ag", "4g", 0, 0.2458, 0], ["Ag", "8l", 0, 0.2515, 0.3331], ["Au", "2b", 0, 0.5, 0.5], ["Au", "4i", 0, 0, 0.1698], ["Au", "4j", 0.5, 0, 0.3426], ["Ga", "2c", 0.5, 0.5, 0]]}}, "values": {"formation_energy_eV_per_atom": -0.07, "energy_above_hull_meV_per_atom": 25, "cohesive_energy_eV_per_atom": 3.17, "band_gap_eV": 0.0, "states_at_fermi_level_per_eV_per_atom": 0.27, "unenhanced_sommerfeld_coefficient_mJ_per_K2_per_mol_of_atoms": 0.64, "density_g_per_cm3": 13.65, "volume_Å3_per_atom": 17.26, "magnetic_order": "none", "formation_energy_with_spin_orbit_eV_per_atom": -0.069, "band_gap_with_spin_orbit_eV": 0.0, "states_at_fermi_level_with_spin_orbit_per_eV_per_atom": 0.28, "dimensions_of_bonding": 3, "is_polar": false, "nearest_neighbours_Å": {"Au–Ga": 2.77, "Ag–Ag": 2.85, "Au–Au": 2.88}, "neighbours": {"Ag1": "4 Ag at 2.85 Å, 6 Au (2 at 2.88, 2 at 2.89 and 2 at 2.94 Å) and 2 Ga at 2.95 Å [cuboctahedron]", "Ag2": "4 Ag at 2.85 Å, 7 Au (3 at 2.91, 3 at 2.93 and 1 at 3.01 Å) and 1 Ga at 2.95 Å [cuboctahedron]", "Au1": "4 Au at 2.88 Å and 8 Ag (4 at 2.89 and 4 at 2.93 Å) [cuboctahedron]", "Au2": "4 Au (2 at 2.88 and 2 at 2.91 Å) and 8 Ag (6 at 2.91 and 2 at 2.94 Å) [cuboctahedron]", "Au3": "2 Ga at 2.77 Å, 8 Ag (2 at 2.88, 4 at 2.93 and 2 at 3.01 Å) and 2 Au at 2.91 Å [cuboctahedron]", "Ga": "4 Au at 2.77 Å and 8 Ag at 2.95 Å [cuboctahedron]"}, "lowest_mixture_of_other_formulas": [{"formula": "Ag4Au3", "space_group": "Immm", "share_of_atoms": 0.7, "formation_energy_eV_per_atom": -0.074, "structure_is_from": "Alexandria"}, {"formula": "AuGa", "space_group": "Pnma", "share_of_atoms": 0.167, "formation_energy_eV_per_atom": -0.219, "structure_is_from": "the Materials Project"}, {"formula": "Ag3Au", "space_group": "Pm-3m", "share_of_atoms": 0.133, "formation_energy_eV_per_atom": -0.059, "structure_is_from": "the Materials Project"}], "energy_above_that_mixture_meV_per_atom": 25}, "notes_on_the_results": {"notes": ["No lower state came from starting with parallel spins."]}, "run_times": {"relaxation_and_ground_state": ["The learned potential PET-MAD, first guess at the structure, which DFT may not use (12 atoms): 13 s on 4 vCPUs (Intel Xeon).", "r²SCAN single point, 4 runs (12 atoms): from 13 s (144 k-points, light settings) to 20 s (48 k-points, spin-polarised) on 4 vCPUs (AMD EPYC), summing to 68 s.", "r²SCAN single point (12 atoms, 432 k-points): 7 s on 16 vCPUs (AMD EPYC).", "r²SCAN relaxation, 2 runs (12 atoms, 7 steps): 13 s (189 k-points) and 21 s (432 k-points) on 16 vCPUs (AMD EPYC).", "r²SCAN single point with band energies (12 atoms, 288 k-points, bands at 193 k-points): 20 s on 16 vCPUs (AMD EPYC).", "r²SCAN single point with density of states (12 atoms, 128 k-points, 1,024-point k-mesh for the density of states): 15 s on 16 vCPUs (AMD EPYC).", "r²SCAN+SOC single point with density of states (12 atoms, 128 k-points, 1,024-point k-mesh for the density of states): 64 s on 16 vCPUs (AMD EPYC).", "Together these used 43 vCPU-minutes."]}}